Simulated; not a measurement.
{"formula": "Pd12PtSn3", "space_group": "P4/mmm", "property": "electric field gradients and quadrupole couplings", "method": {"name": "r²SCAN", "program": "our DFT code", "known_error": "These runs use's own PAW data, which differ from the ground state's."}, "notes": ["The gradients are for atoms at rest. Vzz is the tensor's principal value of largest size. A coupling is the size of eQVzz/h, for the isotope's tabulated quadrupole moment Q (Stone, IAEA, INDC(NDS)-0833, 2021). A site's number counts its element's sites in the structure's order.", "Spin–orbit coupling is left out, which can move the gradients at and beside Pt and Sn. In our tests it moved some heavy elements' by next to nothing, and Bi's in Bi₂Se₃ by over half.", "We haven't compared a gradient at Pt with measurement, so the known error doesn't cover it."], "values": {"sites": {"Pd1": {"Vzz_1e21_V_per_m2": -1.79, "asymmetry": 0.0, "isotope": "105Pd", "quadrupole_coupling_size_MHz": 28.6, "highest_NQR_line_MHz": 8.59}, "Pd2": {"Vzz_1e21_V_per_m2": -8.28, "asymmetry": 0.0, "isotope": "105Pd", "quadrupole_coupling_size_MHz": 132, "highest_NQR_line_MHz": 39.6}, "Pd3": {"Vzz_1e21_V_per_m2": -7.25, "asymmetry": 0.0, "isotope": "105Pd", "quadrupole_coupling_size_MHz": 116, "highest_NQR_line_MHz": 34.7}, "Pd4": {"Vzz_1e21_V_per_m2": -4.26, "asymmetry": 0.47, "isotope": "105Pd", "quadrupole_coupling_size_MHz": 68.0, "highest_NQR_line_MHz": 19.6}, "Pd5": {"Vzz_1e21_V_per_m2": -8.68, "asymmetry": 0.06, "isotope": "105Pd", "quadrupole_coupling_size_MHz": 139, "highest_NQR_line_MHz": 41.5}, "Pt": {"Vzz_1e21_V_per_m2": -5.37, "asymmetry": 0.0, "Vzz_axis": "along c"}, "Sn1": {"Vzz_1e21_V_per_m2": -0.14, "asymmetry": 0.0}, "Sn2": {"Vzz_1e21_V_per_m2": -1.78, "asymmetry": 0.0}}}, "structure": {"cell": {"a": 3.996, "c": 15.78}, "sites": [["Pd", "1a", 0, 0, 0], ["Pd", "1b", 0, 0, 0.5], ["Pd", "2g", 0, 0, 0.2471], ["Pd", "4i", 0, 0.5, 0.123], ["Pd", "4i", 0, 0.5, 0.3728], ["Pt", "1c", 0.5, 0.5, 0], ["Sn", "1d", 0.5, 0.5, 0.5], ["Sn", "2h", 0.5, 0.5, 0.2456]], "relaxed_in": "r²SCAN", "starting_structure": "a calculated one from the Alexandria database"}, "ground_state": {"method": "r²SCAN", "program": "our DFT code", "energy_above_hull_meV_per_atom": 18, "magnetic_order": "none"}, "notes_on_the_results": {"notes": ["By Löwdin's projections in our DFT code, Pt's d orbitals hold 9.04 electrons, and dxy + dx²−y² − (dxz + dyz)/2 − dz² is −0.08, with z along the axis of Vzz. These counts move charge from anions to cations, so they compare only between sites with like neighbours, and to about 0.03 electron. A positive imbalance makes Vzz more positive, but uneven p orbitals, which aren't counted, often outweigh it.", "The gradient at Pd1, Pd2, Pd3, Pd4, Pd5 and Pt is what is left of large parts that cancel. In our repeats of gradients over 0.3 × 10²¹ V/m² that passed our other checks, our DFT code's and VASP's sizes differed by over a quarter at 3 of 36 sites of Pd.", "At Pd1, Pd2, Pd3, Pd4, Pd5, Sn1 and Sn2, a coarser mesh of k-points may change the gradient by up to a quarter, or by 0.04 × 10²¹ V/m² where it is small."]}, "run_times": {"this_property": ["Our DFT code, r²SCAN single point with electric field gradients (16 atoms, 726 k-points): 80 s on 4 vCPUs (Intel Xeon).", "Our DFT code, r²SCAN single point with electric field gradients on a coarser k-mesh as a check (16 atoms, 392 k-points): 2.2 min on 4 vCPUs (Intel Xeon).", "Our DFT code, r²SCAN single point (16 atoms, 864 k-points): 53 s on 16 vCPUs (Intel Xeon).", "Together these used 28 vCPU-minutes."]}}